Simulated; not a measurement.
{"formula": "Ni14CuAl", "space_group": "Amm2", "property": "magnetic ground state among collinear orders", "method": {"name": "r²SCAN", "program": "dft", "known_error": "On metals of V to Ni other than oxides and halides in our tests, it told rightly whether a magnet has a net moment or is an antiferromagnet in 82 of 96, made strong magnets' net moments 14% too large on average, and gave moments to 13 of 22 that have no magnetic order. Its competing phases and elements may have used any of our builds. Put on one zero, their energies agreed within 0.13 meV per atom in nine of ten, but about one magnetic run in fifty ended in another state."}, "notes": ["The moments are spins alone, and a site's is that within a sphere whose radius is about 0.4 of its atom's shortest bond.", "A label such as Ni1 counts that element's sites, in the structure's order.", "Moments that are too large can reverse the polarisation's sign, as they do in iron.", "In our tests r²SCAN made most magnetic metals' net moments too large, a few by over half. A weak moment can be several times too large, and even a large one may not be real."], "caution": "Some of these results are doubtful; see the notes after them.", "structure": {"cell": {"a": 8.102, "b": 4.944, "c": 8.55}, "sites": [["Ni", "2a", 0, 0, 0], ["Ni", "2a", 0, 0, 0.5001], ["Ni", "4c", 0.2493, 0, 0.1661], ["Ni", "4c", 0.2491, 0, 0.666], ["Ni", "4d", 0, 0.25, 0.2492], ["Ni", "4e", 0.5, 0.249, 0.5826], ["Ni", "8f", 0.2476, 0.2497, 0.4167], ["Cu", "2b", 0.5, 0, 0.8336], ["Al", "2b", 0.5, 0, 0.3333]], "relaxed_in": "r²SCAN", "starting_structure": "a calculated one from the Alexandria database"}, "values": {"magnetic_order": "ferromagnetic", "kind_of_order_is_decided_in_this_method": true, "net_moment_μB_per_formula_unit": 8.73, "magnetisation_T": 0.59, "site_moments_μB": {"Ni1": 0.8, "Ni2": 0.8, "Ni3": 0.7, "Ni4": 0.76, "Ni5": 0.78, "Ni6": 0.47, "Ni7": 0.66, "Al": -0.03}, "spin_polarisation_at_fermi_level_percent": -65, "list_of_orders": [{"order": "parallel spins", "energy_meV_per_magnetic_atom": 0}, {"order": "spins opposed in all of the Ni3–Ni3 pairs at 4.06 Å (0.7 μB on only 6/7 of the Ni)", "energy_meV_per_magnetic_atom": 7.8}, {"order": "no moments", "energy_meV_per_magnetic_atom": 78}]}, "ground_state": {"method": "r²SCAN", "program": "dft", "energy_above_hull_meV_per_atom": 44}, "notes_on_the_results": {"notes": ["By their coarse meshes of k-points, the list's energies can be several meV off.", "The polarisation is averaged over about 0.1 eV, and is negative since it favours the minority spin.", "This is the lowest state found from 14 collinear starts. The list's distances and energies, per Ni, are from rougher runs with fewer k-points, on the structure relaxed from parallel spins. With the two compared states relaxed and with the full k-points, the best other state lies 7.3 meV per Ni higher."]}}